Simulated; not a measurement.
{"formula": "CePtAl2", "space_group": "Cmcm", "property": "a calculation that gave no result", "of": {"calculation": "a slab", "settings": {"faces": 3, "most_electrons": 2100, "hybrid_electrons": 1200, "states": true, "thickness": 12, "hybrid": false}, "face": "(1 0 0)", "cut": "1 of 2"}, "method": {"name": "a slab, for the crystal as relaxed in r²SCAN", "program": "dft"}, "notes": ["The remaining notes are on the crystal's structure and ground state.", "r²SCAN leaves the 4f electron of trivalent Ce at the Fermi level, which can make an insulator a metal. A partly filled 4f shell has several states in r²SCAN, and a calculation can end in one that is up to 0.1 eV per atom above the lowest.", "r²SCAN can give a metal moments that are too large, or that the real one lacks, and can choose the wrong order."], "caution": "Some of these results are doubtful; see the notes after them.", "structure": {"cell": {"a": 4.223, "b": 11.124, "c": 7.067}, "sites": [["Ce", "4c", 0, 0.0572, 0.25], ["Pt", "4c", 0, 0.7824, 0.25], ["Al", "8f", 0, 0.3348, 0.0577]], "relaxed_in": "r²SCAN", "starting_structure": "a calculated one from the Materials Project"}, "ground_state": {"method": "r²SCAN", "program": "dft", "energy_above_hull_meV_per_atom": 0, "magnetic_order": "antiferromagnetic", "kind_of_order_is_decided_in_this_method": false}, "notes_on_the_results": {"notes": ["Those differ slightly, which adds to the error of any difference between the runs, and can by itself fail a check.", "The slab of (1 0 0) gave no values. A run needed more time or memory than it was given.", "The remaining notes are on the crystal's structure and ground state.", "The magnetic order is undecided, since the lowest states are too close to rank with confidence."]}, "run_times": {"this_calculation": ["The learned potential PET-OMat, first guess at the structure, which DFT may not use (16 atoms): 7 s on 4 vCPUs (AMD EPYC).", "The learned potential PET-OMat, screening and relaxations of candidate slabs, 3 runs (at most 96 atoms): from 49 s (1 face) to 2.7 min (14 faces) on 16 vCPUs, summing to 4.7 min.", "r²SCAN relaxation in a fixed cell (32 atoms, 30 k-points, spin-polarised, cell with vacuum, 6 steps): 14 min on 16 vCPUs (Intel Xeon).", "r²SCAN relaxation in a fixed cell (80 atoms, 12 k-points, spin-polarised, cell with vacuum, 6 steps): 4.5 h on 32 vCPUs (AMD EPYC).", "r²SCAN single point, with its SCF unconverged (32 atoms, 56 k-points, spin-polarised, cell with vacuum): 17 min on 16 vCPUs (Intel Xeon).", "r²SCAN single point, with its SCF unconverged, 2 runs (80 atoms, 24 k-points, spin-polarised, cell with vacuum): 48 min to 1.7 h each on 32 vCPUs (Intel Xeon).", "r²SCAN single point (32 atoms, 56 k-points, spin-polarised, cell with vacuum): 41 min on 32 vCPUs (Intel Xeon).", "r²SCAN single point, 2 runs (16 atoms, spin-polarised): 5.2 min (672 k-points) and 7.5 min (700 k-points) on 16 vCPUs.", "r²SCAN relaxation in a fixed cell, with its SCF unconverged, 3 runs (80 atoms, 12 k-points, spin-polarised, cell with vacuum): 28 min to 2.0 h each on 32 vCPUs (Intel Xeon), summing to 3.9 h.", "r²SCAN single point, out of memory (80 atoms, 24 k-points, spin-polarised, cell with vacuum): 3 s on 32 vCPUs (Intel Xeon).", "r²SCAN relaxation in a fixed cell, out of memory (80 atoms, 12 k-points, spin-polarised, cell with vacuum): 3 s on 32 vCPUs (Intel Xeon).", "r²SCAN relaxation in a fixed cell (32 atoms, 35 k-points, spin-polarised, cell with vacuum, 7 steps): 3.6 min on 16 vCPUs (Intel Xeon).", "r²SCAN single point (32 atoms, 70 k-points, spin-polarised, cell with vacuum): 3.4 min on 16 vCPUs (Intel Xeon).", "Together these used 386 vCPU-hours."]}}